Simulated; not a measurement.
{"formula": "CsNdNb2O7", "space_group": "P4/mmm", "property": "refractive index and optical absorption", "method": {"name": "r²SCAN by independent particles, moved to HSE06's gap, without excitons, local fields, phonons or spin–orbit coupling", "program": "our DFT code"}, "notes": ["The 4f electrons of Nd are held in the core, so every transition from or to them is missing, and the real crystal can absorb light below these onsets.", "The onsets share the error of HSE06's gap. In our tests on 25 oxides of early transition metals to which it gave 2 to 4 eV, HSE06 missed the measured gap, mostly an edge of absorption, by 0.4 eV on average, and was usually too wide.", "The remaining notes are on the crystal's structure and ground state.", "Nd is calculated as trivalent, with its 4f electrons held in the core, so their moment and levels are left out. Its PAW file is pslibrary's, regenerated with an added f projector that was set by agreement with VASP.", "The gap in r²SCAN is typically 20 to 30% too narrow, by our tests."], "values": {"refractive_index_at_long_wavelengths": 2.03, "electronic_permittivity": 4.13, "refractive_index_at_589_nm": 2.08, "refractive_index_at_589_nm_by_polarisation": {"across c": 2.07, "along c": 2.11}, "birefringence_at_long_wavelengths": 0.049, "birefringence_at_589_nm": 0.044, "abbe_number": 30, "onset_of_direct_absorption_at_1_per_μm_eV": 4.31, "onset_above_band_gap_eV": 1.39, "onset_of_direct_absorption_at_10_per_μm_eV": 5.06, "direct_absorption_at_589_nm_per_μm": 0, "efficiency_of_an_ideal_solar_cell_0.5_μm_thick_by_direct_absorption_percent": 0.1}, "structure": {"cell": {"a": 3.888, "c": 11.32}, "sites": [["Cs", "1a", 0, 0, 0], ["Nd", "1b", 0, 0, 0.5], ["Nb", "2h", 0.5, 0.5, 0.3025], ["O", "1d", 0.5, 0.5, 0.5], ["O", "2h", 0.5, 0.5, 0.1456], ["O", "4i", 0, 0.5, 0.3408]], "relaxed_in": "r²SCAN", "starting_structure": "a calculated one from the Open Quantum Materials Database"}, "ground_state": {"method": "r²SCAN", "program": "our DFT code", "energy_above_hull_meV_per_atom": 42, "magnetic_order_without_4f_moments": "none"}, "notes_on_the_results": {"notes": ["Every transition is moved up by 1.03 eV, which makes the least direct gap 3.26 eV, as in HSE06. The band gap in HSE06 is 2.91 eV, and without phonons nothing is absorbed between the two.", "The transition across r²SCAN's least direct gap, at Γ, is forbidden or nearly so: its Kane energy 2|p|²/m is under 0.01 eV. The first transition at that point whose mean Kane energy is 1 eV or more lies 1.03 eV higher.", "Direct absorption that is under 1 per μm, but can still matter in a thick piece, begins at the least direct gap of 3.26 eV.", "Some polarisation reaches 1 per μm at 4.28 eV, and at 5.42 eV all of them do, a spread of 1.13 eV. By axis, it is first reached at 4.28 eV across c and 5.42 eV along c.", "Up to 10 eV, the mean ε₂, smoothed by 0.1 eV, has peaks of 3.2 at 5.9 eV, 7.6 at 7.4 eV and 5.4 at 9.6 eV.", "Sunlight (AM1.5G) offers 2.4 mA/cm² above the band gap of 2.91 eV, of which a film 500 nm thick on a mirror, with no reflection at its front, absorbs 0.0 by direct transitions. With only the radiative loss of a perfect absorber with that gap, a film's efficiency would be 0.1%. With so indirect a gap a real film also absorbs with a phonon's help, as silicon does, and could be far more efficient.", "The remaining notes are on the crystal's structure and ground state.", "Another structure of this formula, a measured one (COD 1532290) in space group Pmc2_1, lies 29 meV per atom below the crystal."], "on_the_method": {"known_error": "We have no test with 4f electrons held in the core, and in our tests on 54 other crystals with direct gaps over 1.2 eV, it missed the refractive index measured below the gap by 3% on average."}}, "run_times": {"this_property": ["Our DFT code, HSE06 single point with band energies (11 atoms, 50 k-points, bands at 5 k-points): 56 s on 16 vCPUs (AMD EPYC).", "Our DFT code, r²SCAN single point with independent-particle optics, 2 runs (11 atoms, 100 k-points): 11 s (1 k-point for the optics, 32 empty bands) and 2.8 min (51 empty bands, k·p interpolation between the k-points) on 4 vCPUs (AMD EPYC).", "Together these used 27 vCPU-minutes."]}}